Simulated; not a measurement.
{"material": "Im-3m Cr(100) on Ccce AuSn₄(010)", "family": "joints between two conductors", "design": {"substrate": "AuSn4", "film": "Cr", "fit": 1}, "method": "One abrupt interface between two stoichiometric slabs in vacuum, at 0 K, with the film strained to the substrate. Indices are on the axes of each space group's standard setting. Each crystal was relaxed beforehand in r²SCAN+rVV10 in VASP. The learned potential PET-MAD ranked its faces and endings, and with D3 chose the arrangement, and but for magnetic metals and some other magnets set the film's thinning and inner displacements and each slab's far face, which DFT holds as they are. r²SCAN+rVV10 in our DFT code (PAW, 480 eV, dipole correction) relaxed up to 6 Å on each side of the interface, and the same atoms of each slab alone, for up to three pairs of endings. The values are those of the pair with the highest work of separation less the cost of its two cuts, which is the potential's less what the bare slabs gain in DFT.", "check_against_measurements": {"summary": "The works were compared with published values for 30 pairs. The 6 pairs of solid elements, whose values rest on estimated surface energies, were 0.27 J/m² off (root mean square), but the 24 of a metal on a carbide, nitride or boride, mostly measured as liquid drops and then raised by 28% (the median by which the solid metals' calculated surface energies exceed their liquids' measured surface tensions), were 1.3 J/m² too high on average, and their differences hardly beat predicting none (1.15 against 1.26 J/m²). The work functions of 41 faces, nearly all of elements, were 0.31 eV off, and 0.11 eV too low on average. Works between other compounds, and the distance, are unchecked. About a fifth of the library was added after this comparison: most of its magnets, ordered alloys and semimetals, every crystal of over 24 atoms, and those with Pr, Nd or a noble gas.", "properties": {"work of separation": {"bar": "missed, with an error in a change of 1.18 J/m², against a bar of 0.45 and 1.44 for predicting no change", "least_change_taken_as_resolved": "1.45 J/m²"}, "contact potential": {"bar": "missed, with an error in a change of 0.41 eV, against a bar of 0.30 and 0.82 for predicting no change", "least_change_taken_as_resolved": "0.45 eV"}}}, "warnings": ["r²SCAN makes chromium's moments several times too large, and its real order is a spin-density wave, so these values needn't be real chromium's.", "Chromium's calculated lattice constant is 2.3% over the measured one, so the strains aren't real chromium's.", "Nothing tests how far the two crystals would react in time, or whether this interface could be grown. Other faces, endings or oxygen contents can give very different values."], "caution": "Some of these results are doubtful; see the notes after them.", "substrate": {"formula": "AuSn4", "space_group": "Ccce", "lattice_lengths_A": [6.533, 11.803, 6.516], "face": "(010)", "cells_in_the_ending": 1, "outer_planes_before_relaxing": "Au, Sn₄ at 1.5 Å (the cut goes through a plane of Au₂, and leaves it partly filled, with Au)", "on_the_relaxed_bare_face": "each element's outermost atom lies at a depth of 0.0 Å for Au and 0.4 Å for Sn", "bare_work_function_eV": 4.36}, "film": {"formula": "Cr", "space_group": "Im-3m", "lattice_lengths_A": [2.951, 2.951, 2.951], "face": "(100)", "cells_in_the_ending": 1, "outer_planes_before_relaxing": "Cr, Cr at 1.5 Å, Cr at 3.0 Å", "space_group_note": "The group is that without the spins. The cell was relaxed in a magnetic order of lower symmetry.", "note": "The lattice lengths are the unstrained crystal's, and the bare levels the strained film's.", "bare_work_function_eV": 3.82}, "fit": "5 cells of Cr(100) on 1 of AuSn₄(010), with [02-1] along [001], in 42.6 Å² and 60 atoms; the film is strained by −1.0% and −1.2% in the plane and +1.2% along its normal", "values": {"work_of_separation_J_per_m2": 2.52, "shortest_distance_across_A": 2.83, "contact_potential_eV": -0.53}, "standard_errors": {}, "definitions": {"work_of_separation_J_per_m2": "The energy to part the interface into two relaxed slabs, with the film still strained.", "shortest_distance_across_A": "The shortest distance between an atom of the substrate and one of the film.", "contact_potential_eV": "The film's work function less the substrate's, on the bare faces that join."}, "search": ["the learned potential PET-MAD, with D3's dispersion, relaxed 32 placings, and has a work of separation of 3.36 J/m² for this one", "AuSn₄ ends, before relaxing and in one cell of its face, in Au, Sn₄ at 1.5 Å (the cut goes through a plane of Au₂, and leaves it partly filled, with Au)", "Cr ends, before relaxing and in one cell of its face, in Cr, Cr at 1.5 Å, Cr at 3.0 Å", "the potential has no spin, and was given V in place of Cr", "in the search, magnetic Cr kept its bulk's structure throughout"], "other_endings": [], "bonding": "shortest distance across 2.83 Å (Cr–Sn, the film's atom first); contacts within 1.17 times their covalent radii and 0.7 Å of both atoms' shortest: Cr–Sn 37.6 per nm² at 2.83–2.98 Å, Cr–Au 9.4 per nm² at 2.83–2.84 Å", "magnetism": ["bulk Cr is antiferromagnetic, with 2.7 µB on Cr, which came lowest from 3 collinear starts in VASP's r²SCAN before it was relaxed, by 293 meV for each magnetic atom; longer and non-collinear orders weren't tried, and the real crystal's may differ", "in our DFT code's spheres, which differ from VASP's, its magnetic atoms nearest the interface have 2.8 to 2.9 µB on Cr, against 3.2 µB on Cr at the bare face; inside the slab they have 2.4 µB on Cr", "Cr's cells are counted as magnetic ones, and its slab's moments needn't cancel", "with spins started as in the bulk, the joined cell has −1.8 µB, and its parts 0.0"], "moments_of_the_structures_atoms_bohr_magnetons": [0.0, -0.0, -0.0, 0.0, 0.0, -0.0, -0.01, 0.0, -0.0, -0.0, -0.01, -0.02, -0.02, 0.0, -0.02, 0.0, -0.05, -0.05, -0.05, 0.06, -3.26, 2.62, -2.44, 2.45, -2.41, 2.45, -2.42, 2.81, -3.26, 2.62, -2.44, 2.45, -2.41, 2.44, -2.42, 2.83, -3.26, 2.63, -2.44, 2.45, -2.41, 2.45, -2.42, 2.82, -3.26, 2.62, -2.43, 2.45, -2.39, 2.44, -2.39, 2.86, -3.26, 2.63, -2.44, 2.45, -2.41, 2.45, -2.46, 2.82], "structure": {"cell_A": [[6.516, 0.0, 0.0], [0.0, 6.533, 0.0], [0.0, 0.0, 35.84]], "symbols": "Au Sn Sn Sn Sn Sn Sn Sn Sn Au Au Sn Sn Sn Sn Sn Sn Sn Sn Au Cr Cr Cr Cr Cr Cr Cr Cr Cr Cr Cr Cr Cr Cr Cr Cr Cr Cr Cr Cr Cr Cr Cr Cr Cr Cr Cr Cr Cr Cr Cr Cr Cr Cr Cr Cr Cr Cr Cr Cr", "substrate_atoms": 20, "positions_from_the_learned_potential_A": [[6.51, 6.52, 7.11], [4.7, 4.67, 7.56], [1.81, 1.85, 7.55], [4.66, 1.82, 7.5], [1.85, 4.7, 7.49], [5.44, 5.46, 10.36], [1.08, 1.08, 10.36], [4.33, 2.19, 10.39], [2.18, 4.35, 10.39], [0.0, 3.27, 11.91], [3.26, 0.0, 11.91], [5.44, 1.1, 13.47], [1.05, 5.52, 13.42], [4.37, 4.37, 13.58], [2.22, 2.2, 13.44], [0.02, 3.19, 16.33], [1.53, 5.73, 16.32], [5.3, 0.47, 16.35], [2.73, 1.95, 16.34], [4.05, 4.47, 16.43], [1.42, 5.78, 28.73], [2.07, 3.82, 27.24], [1.42, 5.78, 25.74], [2.07, 3.82, 24.25], [1.42, 5.78, 22.76], [2.07, 3.82, 21.26], [1.42, 5.78, 19.77], [2.07, 3.82, 18.27], [2.72, 1.86, 28.73], [3.37, 6.43, 27.24], [2.72, 1.86, 25.74], [3.37, 6.43, 24.25], [2.72, 1.86, 22.76], [3.37, 6.43, 21.26], [2.72, 1.86, 19.77], [3.37, 6.43, 18.27], [5.33, 0.55, 28.73], [5.98, 5.13, 27.24], [5.33, 0.55, 25.74], [5.98, 5.13, 24.25], [5.33, 0.55, 22.76], [5.98, 5.13, 21.26], [5.33, 0.55, 19.77], [5.98, 5.13, 18.27], [0.12, 3.17, 28.73], [0.77, 1.21, 27.24], [0.12, 3.17, 25.74], [0.77, 1.21, 24.25], [0.12, 3.17, 22.76], [0.77, 1.21, 21.26], [0.12, 3.17, 19.77], [0.77, 1.21, 18.27], [4.03, 4.47, 28.73], [4.68, 2.51, 27.24], [4.03, 4.47, 25.74], [4.68, 2.51, 24.25], [4.03, 4.47, 22.76], [4.68, 2.51, 21.26], [4.03, 4.47, 19.77], [4.68, 2.51, 18.27]], "relaxed_positions_A": [[6.51, 6.52, 7.11], [4.7, 4.67, 7.56], [1.81, 1.85, 7.55], [4.66, 1.82, 7.5], [1.85, 4.7, 7.49], [5.44, 5.46, 10.36], [1.08, 1.08, 10.36], [4.33, 2.19, 10.39], [2.18, 4.35, 10.39], [0.0, 3.27, 11.91], [3.26, 0.0, 11.91], [5.45, 1.08, 13.42], [1.04, 5.53, 13.37], [4.36, 4.37, 13.56], [2.26, 2.22, 13.38], [-0.02, 3.19, 16.33], [1.54, 5.7, 16.28], [5.28, 0.45, 16.32], [2.71, 1.97, 16.31], [4.03, 4.47, 16.42], [1.41, 5.77, 28.73], [2.06, 3.81, 27.23], [1.41, 5.77, 25.74], [2.06, 3.81, 24.24], [1.41, 5.77, 22.77], [2.06, 3.81, 21.29], [1.41, 5.78, 19.8], [2.05, 3.81, 18.35], [2.71, 1.85, 28.73], [3.36, 6.43, 27.23], [2.71, 1.85, 25.74], [3.36, 6.43, 24.24], [2.71, 1.85, 22.77], [3.36, 6.43, 21.29], [2.71, 1.85, 19.8], [3.35, 6.43, 18.34], [5.32, 0.55, 28.73], [5.97, 5.12, 27.23], [5.32, 0.55, 25.74], [5.97, 5.12, 24.24], [5.32, 0.55, 22.77], [5.97, 5.12, 21.29], [5.32, 0.55, 19.8], [5.99, 5.13, 18.36], [0.11, 3.16, 28.73], [0.76, 1.2, 27.23], [0.11, 3.16, 25.74], [0.76, 1.2, 24.24], [0.11, 3.16, 22.77], [0.76, 1.2, 21.29], [0.11, 3.16, 19.78], [0.76, 1.19, 18.28], [4.02, 4.47, 28.73], [4.67, 2.51, 27.23], [4.02, 4.47, 25.74], [4.67, 2.51, 24.24], [4.02, 4.47, 22.77], [4.67, 2.51, 21.29], [4.02, 4.47, 19.79], [4.65, 2.48, 18.36]], "largest_force_eV_per_A": 0.043}, "notes_on_the_results": {"warnings": ["The joined cell has rearranged, moving an atom of Au in AuSn₄ by 2.0 Å, and another search could end elsewhere."]}, "run_times": ["structure search with the learned potential PET-MAD and D3 (60 atoms): 124 s on 16 vCPUs (AMD EPYC).", "r²SCAN+rVV10 relaxation of a slab in our DFT code, 3 runs (20 to 60 atoms): 47 to 562 s each on 16 vCPUs (Intel Xeon).", "r²SCAN+rVV10 single point of a slab in our DFT code (60 atoms): 196 s on 60 vCPUs (Intel Xeon).", "r²SCAN+rVV10 single point of a slab in our DFT code, 2 runs (20 to 40 atoms): 42 to 67 s each on 16 vCPUs (Intel Xeon)."]}